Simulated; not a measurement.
{"formula": "AgZnRuF6", "space_group": "P-31c", "property": "altermagnetism and spin splitting", "method": {"name": "r²SCAN", "program": "dft", "known_error": "Its classing of a given order agreed with a second analysis for all 137 antiferromagnets in our tests, so it is as sure as the calculated order and structure."}, "notes": ["These values belong to the calculated collinear order, which may well not be the real one, and another order would have others.", "The remaining notes are on the crystal's structure and ground state.", "r²SCAN can choose the wrong magnetic order, or give one to a crystal that really has none."], "caution": "The crystal's structure or ground state is in some doubt; see the notes after the results.", "values": {"is_altermagnet": false, "largest_spin_moment_within_a_sphere_μB": 0.66}, "structure": {"cell": {"a": 5.374, "c": 10.236}, "sites": [["Ag", "2b", 0, 0, 0], ["Zn", "2c", "1/3", "2/3", 0.25], ["Ru", "2d", "2/3", "1/3", 0.25], ["F", "12i", 0.0048, 0.3593, 0.6473]], "relaxed_in": "r²SCAN", "starting_structure": "a calculated one from the Alexandria database"}, "ground_state": {"method": "r²SCAN", "program": "dft", "energy_above_hull_meV_per_atom": 54, "magnetic_order": "antiferromagnetic", "kind_of_order_is_decided_in_this_method": false}, "notes_on_the_results": {"notes": ["In the calculated order, spins are parallel out to 5.37 Å, and opposed in all of the Ru–Ru pairs at 5.98 Å and in all at 8.04 Å. The real crystal's pattern can be another.", "It isn't an altermagnet, since an inversion takes one spin's atoms to the other's, which makes the two spins' bands the same at every k-point. None of the orders that were searched is one.", "The remaining notes are on the crystal's structure and ground state.", "The magnetic order is undecided, since the states that were compared may fill their orbitals differently.", "Without a U, the gap in r²SCAN of a compound with moments on an open d shell can be several times too narrow.", "The ground state leaves out spin–orbit coupling, which is strong on Ru, and can change or remove the moments, and with them the order and any gap."]}}